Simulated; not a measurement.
{"formula": "Ca5Ni9P7", "space_group": "P-6", "property": "electric field gradients and quadrupole couplings", "method": {"name": "r²SCAN", "program": "our DFT code", "known_error": "In our tests on 74 crystals, 83 quadrupole couplings of various elements lay typically 10% from the measured ones, and within 25% four times in five, though small ones can be far off."}, "notes": ["The gradients are for atoms at rest. Vzz is the tensor's principal value of largest size. A coupling is the size of eQVzz/h, for the isotope's tabulated quadrupole moment Q (Stone, IAEA, INDC(NDS)-0833, 2021). A site's number counts its element's sites in the structure's order."], "caution": "Some of these results are doubtful; see the notes after them.", "values": {"sites": {"Ca1": {"Vzz_1e21_V_per_m2": -0.81, "asymmetry": 0.0, "Vzz_axis": "along c", "isotope": "43Ca", "quadrupole_coupling_size_MHz": 0.802, "highest_NQR_line_MHz": 0.172}, "Ca2": {"Vzz_1e21_V_per_m2": 0.35, "asymmetry": 0.0, "Vzz_axis": "along c", "isotope": "43Ca", "quadrupole_coupling_size_MHz": 0.349, "highest_NQR_line_MHz": 0.075}, "Ca3": {"Vzz_1e21_V_per_m2": 1.46, "asymmetry": 0.38, "Vzz_axis": "at right angles to c", "isotope": "43Ca", "quadrupole_coupling_size_MHz": 1.44, "highest_NQR_line_MHz": 0.303}, "Ni1": {"Vzz_1e21_V_per_m2": -5.07, "asymmetry": 0.37, "isotope": "61Ni", "quadrupole_coupling_size_MHz": 19.9, "highest_NQR_line_MHz": 10.2}, "Ni2": {"Vzz_1e21_V_per_m2": -2.35, "asymmetry": 0.45, "isotope": "61Ni", "quadrupole_coupling_size_MHz": 9.22, "highest_NQR_line_MHz": 4.76}, "Ni3": {"Vzz_1e21_V_per_m2": -4.3, "asymmetry": 0.42, "isotope": "61Ni", "quadrupole_coupling_size_MHz": 16.9, "highest_NQR_line_MHz": 8.67}, "P1": {"Vzz_1e21_V_per_m2": -7.84, "asymmetry": 0.0}, "P2": {"Vzz_1e21_V_per_m2": 1.34, "asymmetry": 0.47}, "P3": {"Vzz_1e21_V_per_m2": 0.98, "asymmetry": 0.88}}}, "structure": {"cell": {"a": 9.968, "c": 3.763}, "sites": [["Ca", "1a", 0, 0, 0], ["Ca", "1d", "1/3", "2/3", 0.5], ["Ca", "3j", 0.426, 0.2036, 0], ["Ni", "3j", 0.1281, 0.7277, 0], ["Ni", "3k", 0.0852, 0.3543, 0.5], ["Ni", "3k", 0.4811, 0.4509, 0.5], ["P", "1f", "2/3", "1/3", 0.5], ["P", "3j", 0.0901, 0.4827, 0], ["P", "3k", 0.2349, 0.2554, 0.5]], "relaxed_in": "r²SCAN", "starting_structure": "a calculated one from the Materials Project"}, "ground_state": {"method": "r²SCAN", "program": "our DFT code", "energy_above_hull_meV_per_atom": 75, "magnetic_order": "none"}, "notes_on_the_results": {"notes": ["The gradient at Ni1, Ni2 and Ni3 is less sure than the known error says. In our repeats of gradients over 0.3 × 10²¹ V/m² that passed our other checks, our DFT code's and VASP's sizes differed by over a quarter at 17 of 48 sites of Ni and 12 of 44 of Ir, against 4% of all others.", "At Ni1, Ni2, Ni3, P1, P2 and P3, a coarser mesh of k-points may change the gradient by up to a quarter, or by 0.04 × 10²¹ V/m² where it is small.", "Where the asymmetry is near 1, Vzz's sign and axis say little.", "The remaining notes are on the crystal's structure and ground state.", "The crystal's relaxation moved far from the starting structure."]}, "run_times": {"this_property": ["Our DFT code, r²SCAN single point with electric field gradients, 2 runs (21 atoms): 22 s (325 k-points) and 58 s (833 k-points) on 16 vCPUs (Intel Xeon)."]}}